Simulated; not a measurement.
{"formula": "SrLaCoRuO6", "space_group": "Pc", "property": "band gap", "method": {"name": "HSE06, without phonons or spin–orbit coupling", "program": "dft", "known_error": "In our tests on 44 magnetic insulators of 3d metals, HSE06 missed the measured gap, mostly an edge of absorption, by 0.7 eV on average, and was usually too wide."}, "notes": ["Whether the gap is direct is judged in the zone of the magnetic cell, which is twice as large as the crystal's primitive cell and folds its bands.", "An atomic sphere holds only a third to three quarters of a 4d or 5d ion's spin.", "The remaining notes are on the crystal's structure and ground state.", "r²SCAN+U can choose the wrong magnetic order, or give one to a crystal that really has none."], "caution": "Some of these results are doubtful; see the notes after them.", "structure": {"cell": {"a": 5.584, "b": 5.616, "c": 9.657, "beta": 125.42}, "sites": [["Sr", "2a", 0, 0.2181, 0], ["La", "2a", 0.4858, 0.2894, 0.4994], ["Co", "2a", 0.2447, 0.2471, 0.7489], ["Ru", "2a", 0.746, 0.2483, 0.2501], ["O", "2a", 0.0642, 0.0451, 0.2898], ["O", "2a", 0.4392, 0.464, 0.2153], ["O", "2a", 0.5031, 0.0309, 0.7107], ["O", "2a", 0.5632, 0.2652, 0.0071], ["O", "2a", 0.9073, 0.2392, 0.4927], ["O", "2a", 0.9931, 0.4787, 0.7859]], "relaxed_in": "r²SCAN+U (U = 2.3 eV on Co)", "starting_structure": "a calculated one from the Alexandria database"}, "values": {"band_gap_eV": 2.21, "gap_type": "indirect, but nearly direct", "least_direct_gap_eV": 2.22, "sizes_of_the_largest_moments_within_atomic_spheres_μB": {"Co": 2.61, "Ru": 1.63, "O": 0.15}}, "ground_state": {"method": "r²SCAN+U", "program": "dft", "energy_above_hull_meV_per_atom": 0, "band_gap_eV": 1.29, "magnetic_order": "antiferromagnetic"}, "notes_on_the_results": {"notes": ["HSE06 can hold up moments and open a false gap in a compound of a 4d or 5d metal that is really a metal, as many ruthenates and molybdates are.", "The remaining notes are on the crystal's structure and ground state.", "The ground state leaves out spin–orbit coupling, which is strong on Ru, and can change or remove the moments, and with them the order and any gap."]}, "run_times": {"this_property": ["HSE06 single point with band energies (40 atoms, 16 k-points, bands at 2 k-points, spin-polarised): 2.4 min on 32 vCPUs (AMD EPYC)."]}}